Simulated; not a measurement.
{"formula": "K2Cr2O7", "space_group": "C2/c", "property": "Bader charges", "method": {"name": "r²SCAN, with Bader's analysis of the density", "program": "our DFT code", "known_error": "In our tests on over 100 crystals, our DFT code's and VASP's mean charges of an element differed by 0.01 e in the median, and by about 0.3 e at most, in perchlorates, where our DFT code's match a calculation with all the electrons."}, "notes": ["Sites are numbered by element in the order of the structure's list, and are given only where an element's atoms differ by 0.05 e or more.", "A Bader charge is not an oxidation state: in a salt it's usually smaller, and in an alloy it also counts how the atoms share the space.", "Our own script averages the atoms' charges, and gives any maximum of the density on a bond between two like atoms of a non-metal or metalloid to those atoms.", "The remaining notes are on the crystal's structure and ground state.", "In a chromate or an alkali metal's vanadate, the gap in r²SCAN can be too wide, as four were by 15 to 23% in our tests."], "structure": {"cell": {"a": 12.976, "b": 7.369, "c": 7.426, "beta": 91.89}, "sites": [["K", "8f", 0.146, 0.1447, 0.3624], ["Cr", "8f", 0.1033, 0.3264, 0.8684], ["O", "4e", 0, 0.5664, 0.25], ["O", "8f", 0.059, 0.1952, 0.022], ["O", "8f", 0.165, 0.2034, 0.7285], ["O", "8f", 0.1774, 0.5203, 0.4541]], "relaxed_in": "r²SCAN", "starting_structure": "a measured one from the Crystallography Open Database"}, "values": {"mean_charges_e": {"K": 0.9, "Cr": 2.18, "O": -0.88}, "charges_of_unlike_sites_e": {"O1": -1.0, "O2": -0.88, "O3": -0.87, "O4": -0.83}, "mean_basin_volumes_Å3": {"K": 19.5, "Cr": 7.3, "O": 17.7}}, "ground_state": {"method": "r²SCAN", "program": "our DFT code", "energy_above_hull_meV_per_atom": 0, "magnetic_order": "none"}, "run_times": {"this_property": ["Our DFT code, r²SCAN single point with Bader charges (22 atoms, 120 k-points): 15 s on 16 vCPUs (AMD EPYC)."]}}